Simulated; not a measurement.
{"material": "amorphous SiO₂/largely crystalline HfO₂ with an oxide layer of 75% W and 25% Nb", "family": "dipole layers between amorphous silica and largely crystalline hafnia", "design": {"dopant": "W", "codopant": "Nb", "share": 25}, "added_cations_1e14_per_cm2": {"Nb": 1.81, "W": 5.44}, "method": "Learned potentials made this structure. NEP89 quenched the two films, and PET-MAD relaxed them, and then, with every mass set to 25 u, melted the middle of the stack at 5000 K, held it at 3200 K for 4.5 ps, cooled it to 1400 K in 9 ps and then to 100 K, and relaxed it. r²SCAN at 500 eV (PAW, Γ point, dipole correction) then relaxed it for up to 12 steps, towards 0.12 eV/Å. Atoms tagged 0 stayed where the potentials put them, and those tagged 2 moved as one body. The undoped stacks' and crystalline oxides' values were calculated beforehand in the DFT code, with the same PAW files. A threshold shift is the vacuum step of a blank, which is the same stack with a layer of HfO₂, less this stack's.", "check_against_measurements": "This method missed its check: for six elements, differences between mean shifts were 0.32 V off, where 0.25 was allowed and predicting no change gives 0.44. That supports a large change's direction, and not its size. The other quantities are unchecked. No measured shift was compared for Nb. No measured shift was compared for W.", "limits": "There is no silicon channel, gate metal or fixed charge, and the layer was put at the interface by hand. The potentials have no explicit long-range electrostatics. PET-MAD's energies favour large dipoles more than r²SCAN's do, so it probably exaggerates differences between layers. The slab's free faces can set its gap. The melt's height is fixed by an assumed volume for each oxide, which the added thickness mostly repeats.", "note": "This is one small glass. Its step scatters from glass to glass by 0.6 to 1.2 V, depending on the layer, so only the mean of many is a prediction. A state's shares are as the DFT code divides it among the atoms, and another division would give other shares.", "zero_of_the_shifts": "The blank only adds HfO₂ to HfO₂, which should shift nothing, yet its vacuum step lies 0.26 ± 0.05 V from that of the stack with no layer, for an unknown cause. So the zero of these shifts is unsure by about that much, and those from the blank were mostly more negative than the measured ones. This layer's mean shift is negative from the blank and positive from the stack with no layer, so the calculation doesn't show which way it moves a threshold.", "threshold_shift_of_all_cells_V": {"mean": -0.154, "standard_error": 0.077, "cells": 127, "mean_from_the_stack_with_no_layer": 0.11}, "r2SCAN": {"vacuum_step_hafnia_less_silica_eV": -1.154, "slab_gap_eV": 2.775, "highest_filled_state_shares": {"O": 0.95, "Si": 0.0, "Hf": 0.05, "W": 0.0, "Nb": 0.0}, "lowest_empty_state_shares": {"O": 0.39, "Si": 0.0, "Hf": 0.03, "W": 0.55, "Nb": 0.03}, "threshold_shift_V": -0.234, "largest_force_left_eV_per_angstrom": 0.077, "dopants": {"Nb": {"effective_coordination_number": 4.28, "oxygen_bond_angstrom": 1.909, "share_of_its_oxygens_on_Si": 0.09, "share_of_its_oxygens_on_Hf": 0.36}, "W": {"effective_coordination_number": 4.33, "oxygen_bond_angstrom": 1.822, "share_of_its_oxygens_on_Si": 0.04, "share_of_its_oxygens_on_Hf": 0.33}}, "Si_O_Si_bridges": 47, "oxygens_on_one_Si": 2, "O_O_bonds": 0}, "structure_from_the_learned_potentials": {"cell_angstrom": [10.5, 10.5, 30.0], "elements": "O O O Si O O Si Si O O O O O O Si O O Si Si O O O Si O O Si Si Si Si O O O Si Si O O O O O O O O O Si O Si O O O O O O Si Si Si O Si O Si O Si O O Si O Si Si O O O O O O O Hf O O O Hf O O O Hf O O O O Hf Hf Hf O Hf Hf Hf O Hf Hf O Hf O Hf Hf O O O Hf Hf O O O O O Hf O O O Hf O O O Hf Hf O Hf O Hf Hf O O O O O O O O O Hf O O O O O O O O O W O O O O O Nb O O O W O W O Nb O O W O O O W O O O O O O W", "tags": "0010101110110011100001100000111101010111100011001100110001111111000011002121222112111212221121211121112122122111121222122221211111122211222212121111111111111111111111111111111", "positions_angstrom": [[1.993, 1.491, 8.638], [4.124, 2.274, 7.241], [10.232, 3.038, 15.377], [9.264, 4.665, 5.717], [8.913, 9.26, 10.195], [5.684, 2.677, 5.21], [4.548, 9.8, 9.282], [3.62, 3.714, 11.04], [8.003, 1.121, 9.853], [8.797, 4.752, 7.271], [7.305, 8.172, 11.927], [0.928, 5.709, 9.378], [2.145, 7.383, 7.701], [10.11, 0.345, 8.393], [6.244, 5.133, 10.403], [9.574, 8.607, 13.006], [3.576, 3.483, 9.451], [0.971, 0.713, 7.63], [4.201, 2.12, 5.635], [4.209, 0.537, 5.273], [8.827, 8.846, 5.726], [3.76, 2.377, 11.922], [8.676, 10.404, 9.016], [0.707, 1.694, 6.348], [6.186, 9.282, 5.706], [2.077, 8.446, 6.468], [9.853, 7.606, 6.036], [4.667, 9.713, 6.094], [4.759, 1.164, 11.592], [4.723, 7.949, 12.071], [7.576, 4.983, 11.314], [6.537, 4.468, 8.944], [0.854, 7.152, 8.666], [8.919, 4.111, 11.06], [7.365, 2.613, 7.34], [4.958, 4.599, 11.226], [4.688, 10.034, 7.682], [3.378, 8.758, 9.759], [1.989, 6.802, 11.444], [0.873, 8.333, 9.801], [4.543, 10.469, 12.655], [10.065, 7.369, 7.662], [2.804, 2.816, 5.062], [7.881, 3.848, 8.258], [4.385, 0.709, 10.068], [7.831, 1.458, 11.439], [1.689, 9.894, 7.073], [1.978, 3.761, 7.339], [10.206, 4.992, 11.513], [5.981, 6.688, 10.13], [3.549, 8.567, 5.793], [7.71, 10.076, 7.73], [3.821, 9.047, 12.848], [1.174, 5.461, 10.98], [2.926, 2.761, 8.208], [8.186, 3.61, 5.044], [1.425, 3.113, 5.954], [5.91, 9.208, 9.954], [8.574, 9.159, 11.804], [8.282, 0.171, 12.3], [5.974, 8.001, 11.036], [8.762, 2.712, 11.876], [6.264, 1.745, 11.694], [2.172, 8.294, 10.778], [9.304, 6.249, 5.3], [7.235, 2.443, 5.718], [7.643, 9.903, 6.119], [7.726, 0.898, 5.427], [8.936, 3.662, 9.493], [2.186, 4.306, 11.437], [0.268, 4.088, 5.383], [0.856, 7.983, 5.485], [8.314, 4.916, 24.904], [6.722, 10.181, 19.141], [1.77, 3.163, 24.528], [5.912, 6.419, 15.386], [8.312, 1.417, 24.9], [0.298, 10.164, 23.143], [9.685, 8.413, 23.429], [6.641, 3.172, 19.345], [6.552, 6.633, 19.448], [0.296, 3.165, 23.141], [5.389, 8.352, 19.582], [1.239, 10.106, 19.286], [5.429, 1.46, 17.505], [3.021, 10.171, 22.945], [9.413, 8.465, 21.272], [1.77, 10.164, 24.53], [1.771, 6.663, 24.524], [7.021, 6.664, 24.532], [4.204, 10.158, 19.416], [2.768, 3.29, 20.782], [4.436, 8.416, 23.426], [2.74, 10.2, 20.764], [3.065, 8.416, 24.896], [7.929, 10.169, 20.914], [7.999, 6.641, 20.868], [9.342, 6.693, 19.387], [7.017, 3.163, 24.529], [1.63, 8.432, 21.073], [8.069, 3.181, 20.819], [0.114, 5.048, 19.471], [0.622, 1.415, 24.956], [7.964, 1.764, 14.923], [3.065, 4.913, 24.894], [9.684, 1.414, 23.429], [0.024, 1.293, 19.492], [5.873, 8.418, 24.957], [5.546, 3.163, 23.138], [6.828, 8.457, 21.058], [9.407, 1.305, 21.242], [4.117, 1.504, 21.242], [5.421, 1.452, 19.575], [3.023, 6.666, 22.94], [1.576, 4.947, 21.021], [5.549, 6.666, 23.142], [4.432, 1.413, 23.429], [0.624, 4.917, 24.954], [6.92, 4.873, 21.156], [8.272, 10.164, 22.945], [7.02, 10.164, 24.528], [9.682, 4.914, 23.429], [8.315, 8.414, 24.902], [5.519, 4.924, 19.629], [0.624, 8.411, 24.955], [2.735, 6.704, 20.796], [0.151, 8.365, 19.598], [9.223, 6.86, 15.316], [9.413, 4.934, 21.259], [1.623, 1.615, 20.695], [1.75, 3.843, 18.782], [8.271, 6.664, 22.946], [0.299, 6.664, 23.135], [5.872, 4.914, 24.953], [6.86, 1.389, 21.071], [4.182, 4.887, 21.248], [4.436, 4.914, 23.424], [5.87, 1.414, 24.955], [3.018, 3.16, 22.941], [3.063, 1.416, 24.904], [4.101, 6.658, 19.32], [8.268, 3.168, 22.944], [4.15, 8.392, 21.268], [5.551, 10.165, 23.136], [1.346, 6.756, 19.208], [10.435, 5.1, 17.212], [6.281, 1.566, 15.93], [4.077, 3.207, 19.199], [2.823, 5.953, 16.344], [0.6, 5.294, 14.424], [5.459, 0.407, 15.016], [8.074, 4.57, 14.964], [9.638, 8.597, 14.926], [9.607, 8.629, 17.433], [2.36, 9.196, 12.115], [3.252, 8.58, 17.169], [9.827, 5.031, 15.536], [5.057, 4.749, 17.457], [9.566, 1.456, 15.822], [7.908, 0.848, 17.056], [3.131, 4.213, 17.459], [8.083, 9.345, 15.602], [1.056, 8.169, 15.483], [2.747, 7.689, 15.82], [7.616, 5.323, 17.404], [3.62, 8.454, 14.356], [10.358, 0.133, 14.943], [6.521, 4.983, 16.105], [9.606, 3.168, 19.419], [5.808, 3.26, 15.424], [10.361, 1.347, 17.443], [9.144, 10.117, 19.248], [2.949, 3.0, 16.293], [6.702, 8.338, 17.597], [8.009, 9.494, 17.612]]}, "structure_after_r2SCAN": {"cell_angstrom": [10.5, 10.5, 30.0], "elements": "O O O Si O O Si Si O O O O O O Si O O Si Si O O O Si O O Si Si Si Si O O O Si Si O O O O O O O O O Si O Si O O O O O O Si Si Si O Si O Si O Si O O Si O Si Si O O O O O O O Hf O O O Hf O O O Hf O O O O Hf Hf Hf O Hf Hf Hf O Hf Hf O Hf O Hf Hf O O O Hf Hf O O O O O Hf O O O Hf O O O Hf Hf O Hf O Hf Hf O O O O O O O O O Hf O O O O O O O O O W O O O O O Nb O O O W O W O Nb O O W O O O W O O O O O O W", "tags": "0010101110110011100001100000111101010111100011001100110001111111000011002121222112111212221121211121112122122111121222122221211111122211222212121111111111111111111111111111111", "positions_angstrom": [[1.993, 1.491, 8.638], [4.124, 2.274, 7.241], [10.319, 3.672, 14.995], [9.264, 4.665, 5.717], [8.922, 9.331, 10.179], [5.684, 2.677, 5.21], [4.584, 9.828, 9.275], [3.607, 3.776, 11.028], [8.01, 1.19, 9.788], [8.797, 4.752, 7.271], [7.387, 8.186, 11.919], [0.927, 5.728, 9.402], [2.145, 7.383, 7.701], [10.11, 0.345, 8.393], [6.254, 5.154, 10.393], [9.7, 8.937, 12.919], [3.543, 3.523, 9.444], [0.971, 0.713, 7.63], [4.201, 2.12, 5.635], [4.209, 0.537, 5.273], [8.827, 8.846, 5.726], [3.758, 2.419, 11.881], [8.67, 10.444, 8.996], [0.707, 1.694, 6.348], [6.186, 9.282, 5.706], [2.077, 8.446, 6.468], [9.853, 7.606, 6.036], [4.667, 9.713, 6.094], [4.811, 1.276, 11.48], [4.783, 7.965, 12.031], [7.564, 4.963, 11.323], [6.536, 4.462, 8.946], [0.854, 7.152, 8.666], [8.935, 4.148, 11.052], [7.365, 2.613, 7.34], [4.926, 4.691, 11.191], [4.688, 10.034, 7.682], [3.409, 8.79, 9.74], [1.994, 6.865, 11.441], [0.892, 8.361, 9.777], [4.722, 10.522, 12.482], [10.065, 7.369, 7.662], [2.804, 2.816, 5.062], [7.881, 3.848, 8.258], [4.423, 0.779, 9.978], [7.815, 1.552, 11.361], [1.689, 9.894, 7.073], [1.978, 3.761, 7.339], [10.197, 5.052, 11.525], [6.078, 6.72, 10.101], [3.549, 8.567, 5.793], [7.71, 10.076, 7.73], [3.937, 9.155, 12.719], [1.173, 5.518, 11.01], [2.926, 2.761, 8.208], [8.186, 3.61, 5.044], [1.425, 3.113, 5.954], [5.947, 9.247, 9.956], [8.573, 9.27, 11.776], [8.091, 0.24, 12.239], [6.056, 8.024, 11.019], [8.829, 2.726, 11.829], [6.269, 1.974, 11.536], [2.194, 8.341, 10.751], [9.304, 6.249, 5.3], [7.235, 2.443, 5.718], [7.643, 9.903, 6.119], [7.726, 0.898, 5.427], [8.949, 3.71, 9.484], [2.185, 4.364, 11.465], [0.268, 4.088, 5.383], [0.856, 7.983, 5.485], [8.39, 5.625, 24.553], [6.832, 10.944, 18.779], [1.846, 3.872, 24.177], [6.106, 7.138, 15.124], [8.388, 2.125, 24.549], [0.375, 10.873, 22.792], [9.761, 9.122, 23.079], [6.741, 3.87, 19.009], [6.654, 7.32, 19.09], [0.373, 3.874, 22.79], [5.457, 9.034, 19.214], [1.339, 10.809, 18.943], [5.546, 2.193, 17.143], [3.098, 10.88, 22.594], [9.494, 9.174, 20.92], [1.847, 10.873, 24.18], [1.847, 7.371, 24.173], [7.098, 7.372, 24.181], [4.311, 10.87, 19.078], [2.855, 3.968, 20.459], [4.513, 9.125, 23.076], [2.837, 10.899, 20.419], [3.141, 9.125, 24.546], [8.019, 10.881, 20.571], [8.093, 7.352, 20.51], [9.45, 7.394, 19.036], [7.094, 3.872, 24.178], [1.715, 9.122, 20.721], [8.158, 3.881, 20.473], [0.21, 5.73, 19.125], [0.698, 2.124, 24.606], [8.038, 2.37, 14.553], [3.141, 5.622, 24.544], [9.761, 2.123, 23.078], [0.136, 2.009, 19.147], [5.95, 9.126, 24.606], [5.623, 3.872, 22.788], [6.908, 9.174, 20.666], [9.502, 2.004, 20.882], [4.206, 2.202, 20.898], [5.53, 2.146, 19.234], [3.099, 7.374, 22.59], [1.663, 5.641, 20.667], [5.625, 7.374, 22.791], [4.508, 2.122, 23.078], [0.7, 5.626, 24.603], [7.011, 5.58, 20.813], [8.349, 10.873, 22.595], [7.096, 10.873, 24.178], [9.759, 5.623, 23.078], [8.391, 9.123, 24.551], [5.621, 5.622, 19.303], [0.7, 9.12, 24.604], [2.82, 7.391, 20.451], [0.256, 9.064, 19.26], [9.305, 7.481, 15.232], [9.497, 5.64, 20.9], [1.709, 2.295, 20.386], [1.828, 4.409, 18.481], [8.347, 7.373, 22.595], [0.375, 7.372, 22.784], [5.949, 5.623, 24.603], [6.943, 2.094, 20.747], [4.265, 5.572, 20.906], [4.512, 5.623, 23.074], [5.947, 2.122, 24.604], [3.094, 3.868, 22.591], [3.14, 2.124, 24.554], [4.207, 7.32, 18.998], [8.345, 3.876, 22.594], [4.227, 9.093, 20.904], [5.627, 10.874, 22.785], [1.451, 7.449, 18.839], [10.58, 5.682, 16.911], [6.349, 2.292, 15.541], [4.183, 3.871, 18.876], [2.868, 6.499, 16.159], [0.672, 6.0, 14.136], [5.451, 1.194, 14.626], [8.183, 5.214, 14.639], [9.748, 9.202, 14.831], [9.711, 9.374, 17.088], [2.441, 9.272, 12.065], [3.488, 9.129, 17.065], [9.92, 5.656, 15.25], [5.171, 5.387, 17.118], [9.655, 2.093, 15.461], [7.999, 1.592, 16.723], [3.246, 4.747, 17.178], [8.145, 10.035, 15.318], [1.184, 8.83, 15.406], [2.839, 8.249, 15.759], [7.774, 5.92, 17.099], [3.801, 8.776, 14.294], [10.446, 0.747, 14.612], [6.644, 5.662, 15.808], [9.686, 3.862, 19.074], [5.898, 3.983, 15.033], [10.447, 2.015, 17.081], [9.241, 10.814, 18.904], [3.067, 3.54, 16.009], [6.815, 9.047, 17.304], [8.085, 10.25, 17.291]]}, "run_times": ["melt and quench of 2 cells with the learned potential PET-MAD, 64 runs (175 atoms): 2,221 to 6,387 s each on 4 vCPUs (AMD EPYC, Intel Xeon).", "r²SCAN relaxation, 128 runs (175 atoms): 112 to 1,471 s each on 16 vCPUs (AMD EPYC, Intel Xeon).", "HSE06 single point, 4 runs (175 atoms): 628 to 1,194 s each on 16 vCPUs (AMD EPYC, Intel Xeon)."]}